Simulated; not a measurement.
{"formula": "ZnO", "space_group": "P6_3mc", "property": "the electronic and static permittivities, Born charges and optical vibrations at Γ", "method": {"name": "the dielectric response, starting from the crystal as relaxed in RPBE", "program": "our DFT code", "run_in": "RPBE", "as_run": ["Our DFT code calculated the response to a field and the vibrations at Γ by perturbation theory in RPBE, for the relaxed crystal. The k-mesh may be coarse for the vibrations. It wasn't refined further, since a small error in their forces would change the static permittivity by under 4%."], "by_quantity": ["birefringence: RPBE, of the electrons alone, at long wavelengths; in size", "refractive index: RPBE, of the electrons alone, at long wavelengths"], "in_general": "Perturbation theory gives the electronic permittivity and, except in most magnets, the Born charges. Where it can't take the ground state's functional, another stands in. Harmonic vibrations give the ions' part. Against measurements, r²SCAN's electronic permittivity was typically 5% off (HSE06's 2%), at worst 31% high or 66% low, and the top frequency 3%. Across 120 crystals, r²SCAN's static permittivity was typically 4% off below 20, and 21% above. Our DFT code gives the electrons' response and force constants. A repeat uses VASP. Our own scripts take slopes where runs give only forces or Berry phases, impose symmetry and sum rules, find the modes, and apply Gonze and Lee's formulas.", "caveats": ["In our tests r²SCAN's ε∞ was 7% above measurement in GaAs, but 29% in Cu₂O, whose band edge has d states."]}, "notes": ["Our DFT code calculated the response to a field and the vibrations at Γ by perturbation theory in RPBE, for the relaxed crystal. The k-mesh may be coarse for the vibrations. It wasn't refined further, since a small error in their forces would change the static permittivity by under 4%."], "caution": "Some of these results are doubtful; see the notes after them.", "structure": {"cell": {"a": 3.318, "c": 5.353}, "sites": [["Zn", "2b", "1/3", "2/3", 0], ["O", "2b", "1/3", "2/3", 0.3793]], "relaxed_in": "RPBE", "starting_structure": "a measured one from the Crystallography Open Database"}, "values": {"electronic_permittivity": 5.13, "static_permittivity": 11.3, "refractive_index": 2.265, "birefringence": 0.017, "lowest_optical_vibration_at_Γ_in_cm⁻¹": 91, "highest_vibration_at_Γ_without_the_longitudinal_shift_in_cm⁻¹": 492, "highest_vibration_at_Γ_with_the_longitudinal_shift_in_cm⁻¹": 505}, "notes_on_the_results": {"notes": ["Electronic permittivity ε∞, with the ions held: 5.10 in the plane of a and b and 5.18 along c, with a mean of 5.13. Well below the gap and above the vibrations, the mean gives a refractive index of 2.265, and the birefringence is 0.017, with the higher index for a field along c. In RPBE, whose gaps are usually too narrow, the least direct gap is only 0.80 eV, so the index and the figures that follow from it may be too large. In our tests r²SCAN's ε∞ was 7% above measurement in GaAs, but 29% in Cu₂O, whose band edge has d states.", "Born charges in e, as means over directions: Zn +2.16, O −2.16. For a shift and a field along c they are +2.20 and −2.20.", "Static permittivity, with the ions free and the cell held: 10.9 in the plane of a and b and 12.1 along c, with a mean of 11.3. Of the 6.14 that the ions add to the mean, 3.85 comes from the vibration at 346 cm⁻¹ (kinetic energy 80% O and 20% Zn) and 2.29 from that at 325 cm⁻¹ (80% O and 20% Zn). The polar vibrations' mean frequency, weighted by what each adds and taken over inverse squares, is 338 cm⁻¹.", "Optical vibrations at Γ, without the longitudinal shift, in cm⁻¹: 91 (×2), 238, 325*, 346* (×2), 375 (×2), 492. Those marked * are infrared-active. The lowest one's kinetic energy is 87% Zn and 13% O, and the highest one's 99% O. With the field that a long polar wave brings, the highest frequency in any direction is 505 cm⁻¹, and that vibration's kinetic energy is 80% O and 20% Zn."], "on_the_method": {"caveats": ["In RPBE, whose gaps are usually too narrow, the least direct gap is only 0.80 eV, so the index and the figures that follow from it may be too large."]}}, "run_times": {"this_calculation": ["Our DFT code, RPBE DFPT Γ-point phonons, permittivity and Born charges with their ground state (4 atoms, 600 k-points, 1,568-point non-uniform k-mesh for the field's response in a reduced basis): 3.4 min on 4 vCPUs (Intel Xeon)."]}}